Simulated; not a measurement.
{"formula": "YRhBi2", "space_group": "P4/nmm", "property": "optical response and colour of a metal", "method": {"name": "r²SCAN+rVV10", "program": "dft", "known_error": "In our tests on 21 metals, its reflectance near 633 nm missed the measured one by 4 percentage points in the median, but by 19 to 28 in copper, TiN and AuAl₂, and in an earlier test by 38 in VN."}, "notes": ["The spectrum is that of independent particles, without local fields or spin–orbit coupling. The free electrons' damping isn't calculated, but taken as 0.1 eV. The transitions between bands are smeared by 0.1 eV, and their lifetimes, which would smooth peaks and dips, are left out.", "A reflectance is a flat surface's at normal incidence, and the colour is that of its mirror reflection in daylight. They and ε are means over polarisations. The film is free-standing and has that mean ε, and the sunlight is AM1.5G. The sphere is far smaller than the wavelength, and a value for a range is a mean over photon energy.", "These are the figures of the magnetic order that is given, and can change much with that order. The plasma energy and colour can be far off if the moments are false.", "The lowest plasmon is taken as the first energy at which ε₁ rises through zero with an ε₂ under 2, or under 5 if that zero is sharp. The strongest peak of energy loss can lie far higher. Over 8 eV ε₁ often grazes zero, so the plasmon can be many eV wide, and another zero could have counted. Its energy hasn't been tested against measurement.", "The remaining notes are on the crystal's structure and ground state.", "The magnetic orders were compared without spin–orbit coupling, which is strong on Rh, and can change which is lowest."], "caution": "The crystal's structure or ground state is in some doubt; see the notes after the results.", "values": {"unscreened_plasma_energy_of_free_electrons_eV": 5.24, "least_unscreened_plasma_energy_over_polarisations_eV": 3.52, "polarisation_of_plasmon_and_onset": "across c", "lowest_plasmon_eV": 14.45, "interband_onset_eV": null, "reflectance_percent": {"450 nm": 49, "550 nm": 52, "633 nm": 58, "650 nm": 59}, "permittivity_at_633_nm": {"ε1": -5.9, "ε2": 13}, "interband_ε2": {"0.5 eV": 87, "0.75 eV": 65, "1 eV": 34, "1.25 eV": 20, "1.5 eV": 15, "2 eV": 12, "3 eV": 10, "5 eV": 7.5}, "plasmonic_quality_−ε1/ε2_at_633_nm": 0.47, "colour_CIELAB": {"L*": 78, "a*": 1, "b*": 5, "C*": 5}, "sunlight_absorbed_by_an_opaque_piece_percent": 35, "daylight_through_a_10_nm_film_percent": 34, "width_of_hyperbolic_range_eV": 0.0, "absorption_of_a_small_sphere_in_water_um2_per_um3": {"400 to 700 nm": 20, "700 to 1350 nm": 5.1}, "mean_interband_ε2_from_800_to_2500_nm": 41}, "structure": {"origin_choice": 2, "cell": {"a": 4.535, "c": 9.467}, "sites": [["Y", "2c", 0.25, 0.25, 0.2277], ["Rh", "2a", 0.75, 0.25, 0], ["Bi", "2b", 0.75, 0.25, 0.5], ["Bi", "2c", 0.25, 0.25, 0.8352]], "relaxed_in": "r²SCAN+rVV10", "starting_structure": "a calculated one from the Alexandria database"}, "ground_state": {"method": "r²SCAN+rVV10", "program": "dft", "energy_above_hull_meV_per_atom": 54, "magnetic_order": "ferromagnetic", "kind_of_order_is_decided_in_this_method": false}, "notes_on_the_results": {"notes": ["The free electrons' plasma energy is 5.24 eV (5.9 across c and 3.5 along c). The plasmon is given for light polarised across c, where the crystal conducts best. With the transitions between bands, the lowest plasmon lies at 14.45 eV, where that polarisation's ε₁ rises through zero and ε₂, with the free electrons' part, is 0.79.", "For light polarised across c, the ε₂ of the transitions between bands is already over 1 at 0.3 eV, the lowest energy that is looked at, so no onset is given. A clear window, in which it stays under 1 just above the plasmon, is looked for only where the plasmon lies under 5 eV.", "At 633 nm, by axis, ε is −9.2 + 13i across c and 0.53 + 12i along c. Depending on the polarisation, it reflects 64% across c and 45% along c, a contrast of 20 points by the unrounded values.", "The absorption of a small sphere of it in water has no strong, clear peak between 0.5 and 5 eV, but rises to 67 μm² per μm³ by 5 eV. The sphere's plasmon needs ε₁ near −3.5 and a small ε₂.", "From 1.87 eV to 4.13 eV, ε₁ is negative for one polarisation and positive for another. But to count as hyperbolic it has to be larger in size than ε₂ in both, and no such range is 0.05 eV wide. Within that stretch it comes nearest at 2.52 eV, where ε is −4.9 + 11i across c and 4.7 + 12i along c.", "The remaining notes are on the crystal's structure and ground state.", "The magnetic order is undecided, since the lowest states are too close to rank with confidence. DFT often gives a metal weak moments that the real one lacks, so this one's may not be real."]}, "run_times": {"this_property": ["r²SCAN+rVV10 single point with independent-particle optics (8 atoms, 512 k-points, 137 bands, k·p interpolation between the k-points, spin-polarised): 65 s on 16 vCPUs (AMD EPYC)."]}}